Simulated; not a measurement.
{"series": "Substitutional Au at the 30° Shockley partial in diamond-cubic elements", "what_changes": "the host", "about": "These values are gathered from the members' own records, and the series may have further members that aren't given here. A pair of members is compared in the methods that have both. The methods disagree on it if two put it in opposite orders, each by more than any stated margin, and it's otherwise too close to tell if one is within that margin. Signs are counted likewise. A percentage is null where the mean size is within the margin. Agreement between methods doesn't show that they're right.", "quantities": [{"quantity": "the binding energy at the best place found, with the Fermi level at mid-gap unless a note says otherwise, in eV (positive for attraction)", "methods_and_checks": ["Plane-wave PAW DFT, on periodic arrays of dislocations 1 to 4 nm apart. r²SCAN relaxed the structures, and the other methods are single points. This kind of calculation missed its small check against measurements. In Si, r²SCAN binds neutral O 44% and neutral B 90% more strongly than measured, and neutral Au 53% more weakly, though measurements average over sites. A weaker check of sites, mostly against images of nitride alloys, passed with 9 of 10: in eight cases in GaN, AlN and diamond (four from one experiment) r²SCAN puts the solute on the observed side of the core, as its size alone would, and in GaN it picks the dislocation that gathers more Al, but not the one that gathers more Mg. Binding energies in other hosts, and the charge levels, are unchecked."], "members": [{"member": "Si", "note": "Its charge is −1 at the core and 0 in the perfect crystal. Its record lists doubts.", "r²SCAN": 1.4, "HSE06": 1.52, "dielectric-dependent r²SCAN hybrid": 1.44}, {"member": "Ge", "note": "Its charge is −1 at the core and −1 in the perfect crystal. Its record lists doubts.", "r²SCAN": 1.32, "HSE06": 1.45, "dielectric-dependent r²SCAN hybrid": 1.38}], "agreement": {"margin": 0.03, "all methods": {"on_each_member's_sign": {"agree": 2, "disagree": 0}, "on_each_pair's_order": {"agree": 1, "disagree": 0}}, "HSE06 against r²SCAN": {"on_each_member's_sign": {"agree": 2, "disagree": 0}, "on_each_pair's_order": {"agree": 1, "disagree": 0}, "mean_difference": 0.125, "mean_absolute_difference_as_percent_of_the_mean_size": 9.2, "mean_absolute_difference_in_changes_between_members_as_percent_of_their_mean_size": 12.5}, "dielectric-dependent r²SCAN hybrid against r²SCAN": {"on_each_member's_sign": {"agree": 2, "disagree": 0}, "on_each_pair's_order": {"agree": 1, "disagree": 0}, "mean_difference": 0.05, "mean_absolute_difference_as_percent_of_the_mean_size": 3.7, "mean_absolute_difference_in_changes_between_members_as_percent_of_their_mean_size": 25.0}}}]}